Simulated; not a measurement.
{"formula": "MnHPO3", "space_group": "P2_1/c", "property": "electric field gradients and quadrupole couplings", "method": {"name": "r²SCAN+U (U = 1.7 eV on Mn)", "program": "dft", "known_error": "In our tests on 74 crystals, none a known magnet or with a U, 83 quadrupole couplings lay typically 10% from the measured ones, but small ones can be far off, and in four salts with nearly degenerate d orbitals Fe's Mössbauer splittings were mostly 1.6 to 3 times too large."}, "notes": ["The gradients are for atoms at rest. Vzz is the tensor's principal value of largest size. A coupling is the size of eQVzz/h, for the isotope's tabulated quadrupole moment Q (Stone, IAEA, INDC(NDS)-0833, 2021). A site's number counts its element's sites in the structure's order.", "The gradients are those of the magnetic state, whose order, uneven filling of the orbitals or slight distortion can give a site a gradient or an asymmetry that the structure's symmetry forbids. Where it makes a site's atoms differ, the largest is given. An NQR line leaves out the hyperfine field of that order, which would split it.", "Our tests had no ²H. Where water or a CH₃, NH₃ or NH₄ group turns, a measured coupling is an average, and can be far smaller.", "The remaining notes are on the crystal's structure and ground state.", "In our tests on oxides of divalent Mn or Ni, the gap in r²SCAN with a U was mostly too narrow, by up to 1.8 eV.", "r²SCAN+U can choose the wrong magnetic order, or give one to a crystal that really has none."], "caution": "Some of these results are doubtful; see the notes after them.", "structure": {"cell": {"a": 8.078, "b": 8.226, "c": 10.428, "beta": 124.89}, "sites": [["Mn", "4e", 0.027, 0.2083, 0.0127], ["Mn", "4e", 0.3219, 0.134, 0.8759], ["H", "4e", 0.2709, 0.5806, 0.877], ["H", "4e", 0.4007, 0.5062, 0.1449], ["P", "4e", 0.0919, 0.0074, 0.314], ["P", "4e", 0.4479, 0.6477, 0.2341], ["O", "4e", 0.0153, 0.5134, 0.3645], ["O", "4e", 0.0437, 0.084, 0.6518], ["O", "4e", 0.1493, 0.1746, 0.3934], ["O", "4e", 0.2833, 0.7288, 0.6411], ["O", "4e", 0.3483, 0.2081, 0.2273], ["O", "4e", 0.4687, 0.5917, 0.3838]], "relaxed_in": "r²SCAN+U (U = 1.7 eV on Mn)", "starting_structure": "a measured one from the Crystallography Open Database"}, "values": {"sites": {"Mn1": {"Vzz_1e21_V_per_m2": -2.65, "asymmetry": 0.94, "Vzz_axis": "towards a neighbouring O", "isotope": "55Mn", "quadrupole_coupling_size_MHz": 21.1, "highest_NQR_line_MHz": 5.64}, "Mn2": {"Vzz_1e21_V_per_m2": 5.43, "asymmetry": 0.84, "Vzz_axis": "at 85° to its shortest bond (to O)", "isotope": "55Mn", "quadrupole_coupling_size_MHz": 43.3, "highest_NQR_line_MHz": 11.8}, "H1": {"Vzz_1e21_V_per_m2": 1.72, "asymmetry": 0.01, "isotope": "2H", "quadrupole_coupling_size_MHz": 0.119, "highest_NQR_line_MHz": 0.089}, "H2": {"Vzz_1e21_V_per_m2": 1.69, "asymmetry": 0.02, "isotope": "2H", "quadrupole_coupling_size_MHz": 0.117, "highest_NQR_line_MHz": 0.088}, "P1": {"Vzz_1e21_V_per_m2": -2.09, "asymmetry": 0.22}, "P2": {"Vzz_1e21_V_per_m2": 2.11, "asymmetry": 0.87}, "O1": {"Vzz_1e21_V_per_m2": 7.97, "asymmetry": 0.24, "isotope": "17O", "quadrupole_coupling_size_MHz": 4.94, "highest_NQR_line_MHz": 1.46}, "O2": {"Vzz_1e21_V_per_m2": 7.95, "asymmetry": 0.47, "isotope": "17O", "quadrupole_coupling_size_MHz": 4.92, "highest_NQR_line_MHz": 1.42}, "O3": {"Vzz_1e21_V_per_m2": 8.51, "asymmetry": 0.42, "isotope": "17O", "quadrupole_coupling_size_MHz": 5.27, "highest_NQR_line_MHz": 1.53}, "O4": {"Vzz_1e21_V_per_m2": 8.07, "asymmetry": 0.12, "isotope": "17O", "quadrupole_coupling_size_MHz": 4.99, "highest_NQR_line_MHz": 1.49}, "O5": {"Vzz_1e21_V_per_m2": 7.85, "asymmetry": 0.52, "isotope": "17O", "quadrupole_coupling_size_MHz": 4.86, "highest_NQR_line_MHz": 1.39}, "O6": {"Vzz_1e21_V_per_m2": 7.81, "asymmetry": 0.65, "isotope": "17O", "quadrupole_coupling_size_MHz": 4.83, "highest_NQR_line_MHz": 1.36}}}, "ground_state": {"method": "r²SCAN+U", "program": "dft", "energy_above_hull_meV_per_atom": 0, "magnetic_order": "antiferromagnetic"}, "notes_on_the_results": {"notes": ["By Löwdin's projections, Mn1's d orbitals hold 5.19 electrons, and dxy + dx²−y² − (dxz + dyz)/2 − dz² is −0.01, with z along the axis of Vzz; Mn2's d orbitals hold 5.20 electrons, and dxy + dx²−y² − (dxz + dyz)/2 − dz² is +0.03, with z along the axis of Vzz. These counts move charge from anions to cations, so they compare only between sites with like neighbours, and to about 0.03 electron. A positive imbalance makes Vzz more positive, but uneven p orbitals, which aren't counted, often outweigh it.", "Where the asymmetry is near 1, Vzz's sign and axis say little."]}, "run_times": {"this_property": ["r²SCAN+U single point with electric field gradients (48 atoms, 72 k-points, spin-polarised): 1.9 min on 16 vCPUs (Intel Xeon).", "r²SCAN+U single point (48 atoms, 72 k-points, spin-polarised): 3.1 min on 16 vCPUs (Intel Xeon).", "Together these used 81 vCPU-minutes."]}}